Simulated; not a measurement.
{"formula": "Sr2CuO3", "space_group": "Immm", "property": "surface energy and band edges", "of": {"face": "(0 0 1)", "termination": "O, with Sr at 0.09 Å beneath it as cut"}, "method": {"name": "r²SCAN on a slab, with HSE06 for the band edges that are marked so", "program": "dft", "known_error": "Magnets with a gap are untested, and on ten faces of other crystals ionisation energies were on average 0.8 eV too low in r²SCAN and 0.4 eV off in HSE06, and up to 1.7 and 1.1 too low."}, "notes": ["The slab was started in the crystal's magnetic order, and no other was tried at the face.", "The moments are sizes, for each element's outermost atoms, however deep those lie. Each is within a sphere whose radius is about 0.4 of its atom's shortest bond, so a change in that bond at the face changes the value by that alone.", "The cut breaks 14.6 Sr–O (2.51 Å) bonds per nm², for the two new faces together.", "The slab's atoms weren't shaken in DFT, so any distortion that orders the orbitals at the face may have been missed. In our tests with a U on six faces whose ions have a choice of orbitals, shaking lowered two surface energies, by 12 and 23%.", "The slab is bare and stoichiometric. A learned potential (PET-OMat) chose its cut and starting positions, from which r²SCAN relaxed it, with its middle held. A reconstruction may have been missed.", "The remaining notes are on the crystal's structure and ground state.", "r²SCAN can choose the wrong magnetic order, or give one to a crystal that really has none."], "caution": "The crystal's structure or ground state is in some doubt; see the notes after the results.", "values": {"surface_energy_J_per_m2": 0.69, "ionisation_energy_eV": 2.63, "electron_affinity_eV": 1.49, "ionisation_energy_hse06_eV": 3.82, "electron_affinity_hse06_eV": 0.69, "gap_at_face_eV": 1.14, "tensile_surface_stress_averaged_over_directions_N_per_m": 1.9, "outer_atoms_move_out_from_slab_middle_A": {"O": -0.01}, "moment_within_spheres_of_topmost_atoms_μB": {"Cu": 0.44}, "their_moment_within_spheres_in_the_crystal_μB": {"Cu": 0.46}}, "structure": {"cell": {"a": 3.51, "b": 3.915, "c": 12.639}, "sites": [["Sr", "4i", 0, 0, 0.3528], ["Cu", "2a", 0, 0, 0], ["O", "2d", 0.5, 0, 0.5], ["O", "4i", 0, 0, 0.1544]], "relaxed_in": "r²SCAN", "starting_structure": "a measured one from the Crystallography Open Database", "slab": {"atoms": 36, "thickness_A": 19.0, "surface_cell": {"a": 5.26, "b": 5.26, "gamma": 83.8}}}, "ground_state": {"method": "r²SCAN", "program": "dft", "energy_above_hull_meV_per_atom": 0, "magnetic_order": "antiferromagnetic"}, "notes_on_the_results": {"notes": ["The remaining notes are on the crystal's structure and ground state.", "Without a U, the gap in r²SCAN of a compound with moments on an open d shell can be several times too narrow."]}, "run_times": {"this_property": ["The learned potential PET-OMat, first guess at the structure, which DFT may not use (12 atoms): 8 s on 4 vCPUs (Intel Xeon).", "The learned potential PET-OMat, screening and relaxations of candidate slabs, 3 runs (at most 96 atoms): from 46 s (1 face) to 2.3 min (12 faces) on 16 vCPUs, summing to 3.9 min.", "r²SCAN relaxation in a fixed cell, 8 runs (spin-polarised, cell with vacuum): from 40 s (24 atoms, 16 k-points, 3 steps) to 96 min (72 atoms, 12 k-points, 10 steps) on 16 vCPUs, summing to 3.5 h.", "r²SCAN single point, 10 runs (spin-polarised): from 19 s (24 atoms, 16 k-points, cell with vacuum) to 5.1 min (24 atoms, 624 k-points) on 16 vCPUs (AMD EPYC), summing to 17 min.", "r²SCAN single point, 4 runs (spin-polarised): from 15 s (12 atoms, 4×4×4 k-mesh) to 28 s (24 atoms, 9 k-points, cell with vacuum) on 4 vCPUs (AMD EPYC), summing to 81 s.", "r²SCAN single point (72 atoms, 48 k-points, spin-polarised, cell with vacuum): 19 min on 32 vCPUs (AMD EPYC).", "r²SCAN single point with band energies, 2 runs (spin-polarised, cell with vacuum): 64 s (36 atoms, 16 k-points, bands at 38 k-points) and 3.6 min (72 atoms, 9 k-points, bands at 20 k-points) on 16 vCPUs (AMD EPYC).", "r²SCAN single point with band energies (12 atoms, 36 k-points, bands at 1 k-point, spin-polarised): 12 s on 4 vCPUs (AMD EPYC).", "HSE06 single point with band energies (12 atoms, 36 k-points, bands at 7 k-points, spin-polarised): 2.1 min on 16 vCPUs (AMD EPYC).", "HSE06 single point, 3 runs (spin-polarised, cell with vacuum): from 7.7 min (24 atoms, 9 k-points) to 2.8 h (48 atoms, 6 k-points) on 16 vCPUs (AMD EPYC), summing to 3.3 h.", "Together these used 127 vCPU-hours.", "These runs were for 4 cuts of its faces together."]}}